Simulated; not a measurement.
{"formula": "Rh2As", "space_group": "Fm-3m", "property": "Raman spectrum", "method": {"name": "harmonic modes at Γ, from force constants by perturbation theory in r²SCAN", "program": "The DFT code, with our own scripts for the modes and their symmetries", "known_error": "In our tests on 8 metals, half of 23 measured Raman lines were met within 2.1%, but three were 13 to 15% off."}, "notes": ["The lines' areas aren't calculated.", "The k-points can move a metal's low modes far: in our tests a denser mesh raised one by half in one metal, and made a large imaginary one real in another."], "caution": "Some of these results are doubtful; see the notes after them.", "values": {"lines_allowed_by_symmetry": 1, "strongest_line_cm-1": 220, "strongest_line_percent_of_area": null, "strongest_line_efficiency_1e-9_per_cm_per_sr": null, "total_efficiency_1e-9_per_cm_per_sr": null, "lines": [{"frequency_cm-1": 220, "symmetry": "T2g", "kinetic_energy_and_motion": "Rh 100%"}], "optical_modes_by_where_symmetry_allows_them": {"Raman": "T2g", "infrared": "T1u"}}, "structure": {"cell": {"a": 5.692}, "sites": [["Rh", "8c", 0.25, 0.25, 0.25], ["As", "4a", 0, 0, 0]], "relaxed_in": "r²SCAN", "starting_structure": "a calculated one from the Materials Project"}, "ground_state": {"method": "r²SCAN", "program": "dft", "energy_above_hull_meV_per_atom": 0, "magnetic_order": "none"}, "notes_on_the_results": {"notes": ["In r²SCAN the crystal has no gap, so any laser would be in resonance.", "A separate calculation of its harmonic spectrum, by frozen waves, found no imaginary mode at its own wavevectors."]}, "run_times": {"this_property": ["r²SCAN DFPT Γ-point phonons with their ground state (3 atoms, 16×16×16 k-mesh): 81 s on 16 vCPUs (AMD EPYC)."]}}